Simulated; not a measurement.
{"formula": "RbNaCd3S4", "space_group": "Cm", "property": "Bader charges", "method": {"name": "r²SCAN+rVV10, with Bader's analysis of the density", "program": "our DFT code", "known_error": "In our tests on over 100 crystals, our DFT code's and VASP's mean charges of an element differed by 0.01 e in the median, and by about 0.3 e at most, in perchlorates, where our DFT code's match a calculation with all the electrons."}, "notes": ["Sites are numbered by element in the order of the structure's list, and are given only where an element's atoms differ by 0.05 e or more.", "A Bader charge is not an oxidation state: in a salt it's usually smaller, and in an alloy it also counts how the atoms share the space.", "Our own script averages the atoms' charges, and gives any maximum of the density on a bond between two like atoms of a non-metal or metalloid to those atoms.", "The remaining notes are on the crystal's structure and ground state.", "The gap in r²SCAN+rVV10 is typically 20 to 30% too narrow, by our tests."], "structure": {"cell": {"a": 15.015, "b": 4.164, "c": 10.687, "beta": 134.85}, "sites": [["Rb", "2a", 0, 0, 0], ["Na", "2a", 0.1677, 0, 0.8038], ["Cd", "2a", 0.3771, 0, 0.5653], ["Cd", "2a", 0.6371, 0, 0.4484], ["Cd", "2a", 0.8162, 0, 0.1709], ["S", "2a", 0.239, 0, 0.6342], ["S", "2a", 0.4123, 0, 0.1661], ["S", "2a", 0.5914, 0, 0.8627], ["S", "2a", 0.7804, 0, 0.3698]], "relaxed_in": "r²SCAN+rVV10", "starting_structure": "a calculated one, made by putting other elements into a structure from the Materials Project or the Crystallography Open Database and relaxing it with the learned potential PET-OMat"}, "values": {"mean_charges_e": {"Rb": 0.83, "Na": 0.84, "Cd": 0.9, "S": -1.1}, "charges_of_unlike_sites_e": {"S1": -1.08, "S2": -1.04, "S3": -1.24, "S4": -1.02}, "mean_basin_volumes_Å3": {"Rb": 28.8, "Na": 10.0, "Cd": 21.3, "S": 33.5}}, "ground_state": {"method": "r²SCAN+rVV10", "program": "our DFT code", "energy_above_hull_meV_per_atom": 32, "magnetic_order": "none"}, "run_times": {"this_property": ["Our DFT code, r²SCAN+rVV10 single point with Bader charges (9 atoms, 160 k-points): 53 s on 4 vCPUs (Intel Xeon)."]}}